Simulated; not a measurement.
{"formula": "NbP4O12", "space_group": "C2/c", "property": "relaxed structure and formation energy", "method": {"name": "r²SCAN", "program": "dft", "known_error": "On oxides and halides in our tests, it missed measured formation enthalpies by 0.07 eV per atom and volumes by 1% on average. Its competing phases and elements may have used any of our builds. Put on one zero, their energies agreed within 0.13 meV per atom in nine of ten, but about one magnetic run in fifty ended in another state."}, "notes": ["The hull is built from a list of measured and predicted phases of these elements, in the same method. Most of those were relaxed by a learned potential and then loosely by DFT, which in a few left the potential's cell as it was.", "In our tests the cohesive energies of 22 transition metals missed by 0.4 eV per atom on average, and a compound carries its elements' errors in proportion.", "A label such as P1 counts that element's sites, in the structure's order.", "The formation energy is relative to bcc Nb, black P (measured enthalpies usually start from red P or else from white P, which lies higher) and O₂ molecules.", "The relaxed crystal is itself among the listed phases, one from the Materials Project.", "r²SCAN can choose the wrong magnetic order, or give one to a crystal that really has none."], "caution": "Some of these results are doubtful; see the notes after them.", "structure": {"cell": {"a": 12.142, "b": 8.369, "c": 10.355, "beta": 121.42}, "sites": [["Nb", "4e", 0, 0.0547, 0.25], ["P", "8f", -0.0004, 0.2638, 0.9729], ["P", "8f", 0.2009, 0.4844, 0.1871], ["O", "8f", 0.0249, 0.2327, 0.4017], ["O", "8f", 0.0281, 0.1245, 0.9058], ["O", "8f", 0.1177, 0.3847, 0.0329], ["O", "8f", 0.1133, 0.3615, 0.6603], ["O", "8f", 0.1856, 0.0431, 0.3251], ["O", "8f", 0.2293, 0.4024, 0.3247]], "relaxed_in": "r²SCAN", "before_relaxation": {"source": "a calculated one from the Alexandria database", "space_group": "C2/c", "cell": {"a": 12.285, "b": 8.571, "c": 10.656, "beta": 120.84}, "sites": [["Nb", "4e", 0, 0.0431, 0.25], ["P", "8f", 0.0004, 0.26, 0.9784], ["P", "8f", 0.1964, 0.486, 0.1816], ["O", "8f", 0.0191, 0.2172, 0.3972], ["O", "8f", 0.028, 0.1303, 0.9045], ["O", "8f", 0.1143, 0.3832, 0.0342], ["O", "8f", 0.1169, 0.3539, 0.6445], ["O", "8f", 0.1857, 0.0299, 0.3266], ["O", "8f", 0.215, 0.4159, 0.3165]]}}, "values": {"formation_energy_eV_per_atom": -2.328, "energy_above_hull_meV_per_atom": 16, "cohesive_energy_eV_per_atom": 5.51, "band_gap_eV": 0.96, "gap_is_direct": false, "least_direct_gap_eV": 0.98, "density_g_per_cm3": 3.02, "volume_Å3_per_atom": 13.2, "magnetic_order": "antiferromagnetic", "kind_of_order_is_decided_in_this_method": false, "net_moment_μB_per_formula_unit": 0.0, "dimensions_of_bonding": 3, "is_polar": false, "nearest_neighbours_Å": {"P–O": 1.45, "Nb–O": 1.97}, "neighbours": {"Nb": "6 O (2 at 1.97, 2 at 2.07 and 2 at 2.10 Å) [NbO₆ octahedron]", "P1 and P2": "4 O at 1.45 to 1.61 Å", "O1, O2 and O5": "1 P at 1.49 to 1.53 Å and 1 Nb at 1.97 to 2.10 Å (P–O–Nb 140 to 159°)", "O3 and O4": "2 P at 1.57 to 1.61 Å (134 to 140° apart)", "O6": "1 P at 1.45 Å"}, "lowest_mixture_of_other_formulas": [{"formula": "Nb2(PO4)3", "space_group": "R-3c", "share_of_atoms": 0.5, "formation_energy_eV_per_atom": -2.595, "structure_is_from": "the Materials Project"}, {"formula": "P2O5", "space_group": "Pnma", "share_of_atoms": 0.494, "formation_energy_eV_per_atom": -2.118, "structure_is_from": "the Materials Project"}, {"formula": "P", "share_of_atoms": 0.006}], "energy_above_that_mixture_meV_per_atom": 16}, "notes_on_the_results": {"notes": ["DFT reaches this structure both by itself and after a learned potential has taken the relaxation's first steps. No distortion of lower symmetry was looked for, except any that an order of spins or orbitals brings, so the crystal may be unstable against one.", "The lowest orders that were compared lie within 1 meV per magnetic atom of each other, so in this method the crystal would order only below about 10 K, if at all, unless other pairs of spins couple more strongly.", "Through its 6 O, Nb shares corners with 6 P. Through its 4 O, P1 shares corners with 2 Nb and 2 P (P–O–P 134 to 140°). Through its 4 O, P2 shares corners with 1 Nb and 2 P (P–O–P 134 to 140°).", "Learned potentials relaxed some other structures of this formula and put them higher, and DFT didn't calculate them, so one may still be lower. Of those with another symmetry than this one, the nearest is in space group Pbcn, and is estimated to lie about 20 meV per atom higher.", "The magnetic order is undecided, since the lowest states are too close to rank with confidence.", "The gap depends on the order: in r²SCAN and on the same k-points, another state, with a net moment of 1.0 μB per formula unit, has a gap that is 0.20 eV narrower.", "The band gap is indirect, from the zone-boundary point k = (0, 0, 0.5) to the zone-boundary point k = (1, 0, 0). The least direct gap lies at the zone-boundary point k = (1, 0, 0). Here k is in the reciprocal axes of the conventional cell.", "Without a U, the gap in r²SCAN of a compound with moments on an open d shell can be several times too narrow."]}, "run_times": {"relaxation_and_ground_state": ["The learned potential PET-MAD, first guess at the structure, which DFT may not use (34 atoms): 20 s on 4 vCPUs (AMD EPYC).", "r²SCAN single point, 19 runs: from 9 s (34 atoms, 18 k-points, spin-polarised) to 61 s (68 atoms, 24 k-points, spin-polarised, light settings) on 16 vCPUs, summing to 8.1 min.", "r²SCAN relaxation, 2 runs (34 atoms, spin-polarised): 27 s (18 k-points, 8 steps) and 41 s (48 k-points, 9 steps) on 16 vCPUs (AMD EPYC).", "r²SCAN single point with band energies, 2 runs (34 atoms, 100 k-points, spin-polarised): 89 s (bands at 49 k-points) and 2.5 min (bands at 105 k-points) on 16 vCPUs (AMD EPYC).", "Together these used 3.6 vCPU-hours."]}}